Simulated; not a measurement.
{"formula": "SrCrN3", "space_group": "P2_1/m", "property": "electric field gradients and quadrupole couplings", "method": {"name": "r²SCAN", "program": "dft", "known_error": "In our tests on 74 crystals, none a known magnet or with a U, 83 quadrupole couplings lay typically 10% from the measured ones, but small ones can be far off, and in four salts with nearly degenerate d orbitals Fe's Mössbauer splittings were mostly 1.6 to 3 times too large."}, "notes": ["The gradients are for atoms at rest. Vzz is the tensor's principal value of largest size. A coupling is the size of eQVzz/h, for the isotope's tabulated quadrupole moment Q (Stone, IAEA, INDC(NDS)-0833, 2021). A site's number counts its element's sites in the structure's order.", "The gradients are those of the magnetic state, whose order, uneven filling of the orbitals or slight distortion can give a site a gradient or an asymmetry that the structure's symmetry forbids. Where it makes a site's atoms differ, the largest is given. An NQR line leaves out the hyperfine field of that order, which would split it.", "The remaining notes are on the crystal's structure and ground state.", "r²SCAN can give a metal moments that are too large, or that the real one lacks, and can choose the wrong order."], "caution": "Some of these results are doubtful; see the notes after them.", "values": {"sites": {"Sr": {"Vzz_1e21_V_per_m2": 2.35, "asymmetry": 0.55, "isotope": "87Sr", "quadrupole_coupling_size_MHz": 17.4, "highest_NQR_line_MHz": 2.82}, "Cr": {"Vzz_1e21_V_per_m2": -0.42, "asymmetry": 0.63, "isotope": "53Cr", "quadrupole_coupling_size_MHz": 1.54, "highest_NQR_line_MHz": 0.82}, "N1": {"Vzz_1e21_V_per_m2": -2.84, "asymmetry": 0.21, "Vzz_axis": "towards a neighbouring Cr", "isotope": "14N", "quadrupole_coupling_size_MHz": 1.4, "highest_NQR_line_MHz": 1.13}, "N2": {"Vzz_1e21_V_per_m2": 2.25, "asymmetry": 0.23, "Vzz_axis": "towards a neighbouring N", "isotope": "14N", "quadrupole_coupling_size_MHz": 1.11, "highest_NQR_line_MHz": 0.899}, "N3": {"Vzz_1e21_V_per_m2": 3.95, "asymmetry": 0.65, "Vzz_axis": "along a (towards a neighbouring N)", "isotope": "14N", "quadrupole_coupling_size_MHz": 1.95, "highest_NQR_line_MHz": 1.78}}}, "structure": {"cell": {"a": 4.095, "b": 5.594, "c": 6.178, "beta": 104.11}, "sites": [["Sr", "2e", 0.383, 0.25, 0.7352], ["Cr", "2e", 0.0919, 0.25, 0.182], ["N", "2a", 0, 0, 0], ["N", "2e", 0.5102, 0.25, 0.3395], ["N", "2e", 0.8339, 0.25, 0.3939]], "relaxed_in": "r²SCAN", "starting_structure": "a calculated one from the Alexandria database"}, "ground_state": {"method": "r²SCAN", "program": "dft", "energy_above_hull_meV_per_atom": 116, "magnetic_order": "ferromagnetic"}, "notes_on_the_results": {"notes": ["By Löwdin's projections, N1's p orbital along the axis of Vzz holds 1.39 electrons, and the two across it 1.36 each on average; N2's p orbital along the axis of Vzz holds 1.17 electrons, and the two across it 1.36 each on average; N3's p orbital along the axis of Vzz holds 1.15 electrons, and the two across it 1.38 each on average. These counts move charge from anions to cations, so they compare only between sites with like neighbours, and to about 0.03 electron. In our tests such counts followed large changes of a gradient, but not always those of about 10%.", "At Sr and Cr, a coarser mesh of k-points may change the gradient by up to a quarter, or by 0.04 × 10²¹ V/m² where it is small.", "The remaining notes are on the crystal's structure and ground state.", "The ground state's bands, in r²SCAN, touch or overlap only slightly, and that functional can close a real gap."]}, "run_times": {"this_property": ["r²SCAN single point with electric field gradients, 2 runs (10 atoms, spin-polarised): 94 s (1,344 k-points) and 2.1 min (2,800 k-points) on 16 vCPUs.", "r²SCAN single point (10 atoms, 768 k-points, spin-polarised): 71 s on 16 vCPUs (AMD EPYC).", "Together these used 78 vCPU-minutes."]}}